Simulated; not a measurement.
{"formula": "HfFe8Al3", "space_group": "P3m1", "property": "orbital make-up of the electronic states", "method": {"name": "r²SCAN, with Löwdin's projections of the states", "program": "our DFT code", "known_error": "In our tests on 61 crystals, our DFT code and VASP agreed within 0.05 eV on a centre and 1 point on a share nine times in ten, but another choice of orbitals often changes a share by 10 to 60% of itself, and typically moves a centre by 0.1 eV, or by 0.3 for an early metal's d and 0.7 for a metal's p."}, "notes": ["Our DFT code projects the states on free atoms' orbitals, made orthogonal by Löwdin's method, and our own script averages over energy, so counts and shares are approximate.", "A shell's centre is the mean energy of the middle 80% of its filled states, over all its element's atoms, and its marks are the means around their 10% and 90% points. Its count includes its share of the bonds, so a formally empty shell has one too.", "Energies are from the Fermi level, and states are counted down to −12 eV, or −17 for Hf 5d and Al 3p. A shell may have gaps between its marks, so its centre is a mean and needn't be a level. Weight in a distant band can pull a mark far out, and the centre too.", "Densities of states are of both spins, and are converged to about 5%, except beside narrow peaks and in dips. Those at the Fermi level are averaged over about 0.1 eV, so beside a steep edge they take in its tail.", "The rest of the states lies in shells that aren't named, such as most elements' outer s, or in no orbital, as between the atoms. Most metals' empty p shells aren't projected on, so their neighbours' counts and shares take in part of that weight.", "These states are calculated without spin–orbit coupling, which would split Hf 5d.", "The remaining notes are on the crystal's structure and ground state.", "r²SCAN puts the magnetic metals Cr, Fe and Co too low in energy beside many of their compounds, so one that has been made can seem unstable, most of all where that element is among its competing phases.", "r²SCAN can give a metal moments that are too large, or that the real one lacks, and can choose the wrong order."], "structure": {"cell": {"a": 4.846, "c": 7.76}, "sites": [["Hf", "1a", 0, 0, 0], ["Fe", "1b", "1/3", "2/3", 0.0662], ["Fe", "1b", "1/3", "2/3", 0.5629], ["Fe", "3d", 0.1641, 0.8359, 0.3212], ["Fe", "3d", 0.5043, 0.4957, 0.8115], ["Al", "1a", 0, 0, 0.6219], ["Al", "1c", "2/3", "1/3", 0.1384], ["Al", "1c", "2/3", "1/3", 0.5027]], "relaxed_in": "r²SCAN", "starting_structure": "a calculated one from the Alexandria database"}, "values": {"filled_shells": {"Hf 5d": {"electrons_per_atom": 3.3, "centre_eV": -2.55, "lower_mark_eV": -5.3, "upper_mark_eV": -0.6}, "Fe 3d": {"electrons_per_atom": 6.8, "centre_eV": -2.55, "lower_mark_eV": -4.5, "upper_mark_eV": -0.8}, "Al 3p": {"electrons_per_atom": 2.5, "centre_eV": -3.78, "lower_mark_eV": -7.0, "upper_mark_eV": -0.9}}, "states_at_the_fermi_level_per_eV_per_atom": 0.49, "mean_states_per_eV_per_atom_in_ranges_from_the_fermi_level": {"−1.5 to 0 eV": 1.0, "−0.3 to 0 eV": 0.54, "0 to 0.3 eV": 0.66, "0 to 1.5 eV": 0.64}, "shares_at_the_fermi_level_percent": {"Fe 3d": 71, "Al 3p": 10, "Hf 5d": 6, "the rest": 13}, "states_at_the_fermi_level_per_eV_per_atom_of_its_element": {"Hf 5d": 0.33, "Fe 3d": 0.52, "Al 3p": 0.2}}, "ground_state": {"method": "r²SCAN", "program": "our DFT code", "energy_above_hull_meV_per_atom": 116, "magnetic_order": "antiferromagnetic"}, "notes_on_the_results": {"notes": ["Within 1.5 eV of the Fermi level the density of states, per eV and atom and averaged over about 0.1 eV, is highest (1.52) at the lower end of that range. Within 1.5 eV of the Fermi level it is lowest (0.46) at −0.05 eV."]}, "run_times": {"this_property": ["Our DFT code, r²SCAN single point with density of states (24 atoms, 243 k-points, 1,280-point k-mesh for the density of states, spin-polarised): 4.3 min on 16 vCPUs (Intel Xeon)."]}}